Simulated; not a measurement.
{"formula": "KHAs2O6", "space_group": "P2_1/c", "property": "large polarons", "method": {"name": "r²SCAN, by Fröhlich's model and Feynman's solution of it, from the band masses, the Born charges and the vibrations at Γ", "program": "dft", "known_error": "In our tests on six simple semiconductors and halides, the electrons' coupling lay within 20% of the value that follows from measurements in five (listed by Devreese, arXiv:cond-mat/0004497) and was half of it in CuCl (whose measured phonon we took from memory), and holes, edges of d or f bands and compounds of Pb, Bi or Po weren't tested."}, "notes": ["Spin–orbit coupling is left out. Where an edge is made of the levels of As, other than s levels, it can change that carrier's mass severalfold, and the other values change with the mass.", "Masses are in electron masses, at the polar phonons' energy from each band edge, and α is the Fröhlich coupling. The model leaves out short-range forces, which can trap a carrier whatever its α.", "Here k is in the reciprocal vectors of the cell that is given.", "The remaining notes are on the crystal's structure and ground state.", "The gap in r²SCAN is typically 20 to 30% too narrow, by our tests."], "structure": {"cell": {"a": 6.073, "b": 9.722, "c": 9.138, "beta": 94.92}, "sites": [["K", "4e", 0.1068, 0.1922, 0.4734], ["H", "4e", 0.0525, 0.5448, 0.2868], ["As", "4e", 0.3422, 0.6119, 0.7558], ["As", "4e", 0.3876, 0.5986, 0.4163], ["O", "4e", 0.1133, 0.56, 0.8228], ["O", "4e", 0.12, 0.6291, 0.3321], ["O", "4e", 0.2985, 0.686, 0.5861], ["O", "4e", 0.335, 0.0698, 0.9948], ["O", "4e", 0.4663, 0.5179, 0.241], ["O", "4e", 0.4902, 0.7325, 0.8621]], "relaxed_in": "r²SCAN", "starting_structure": "a measured one from the Crystallography Open Database"}, "values": {"electron_frohlich_coupling": 2.5, "electron_polaron_binding_meV": 159, "electron_polaron_mass_m_e": 0.9, "hole_frohlich_coupling": null, "hole_polaron_binding_meV": null, "hole_polaron_mass_m_e": null, "mean_longitudinal_polar_phonon_meV": 61}, "ground_state": {"method": "r²SCAN", "program": "dft", "energy_above_hull_meV_per_atom": 0, "magnetic_order": "none"}, "notes_on_the_results": {"notes": ["ε∞ is 2.73 and ε₀ is 6.63, and 1/ε∞ − 1/ε₀, as a mean over directions, is 0.214. The longitudinal polar modes that screen most lie between 20 and 114 meV. One mean stands for them only roughly.", "Electrons, at Γ: the conductivity mass is 0.54, and α uses ⟨√m⟩² = 0.55. Summed over the polar modes, α is 2.50, and with a mean phonon of 61 meV the length √(ħ/2mω) is 10.6 Å. The polaron is bound by 159 meV, and its mass is 0.90.", "Holes, at the zone-boundary point k = (0.5, 0, 0): their bands are flat in some direction, so they have no mass, and the model doesn't apply."]}, "run_times": {"this_property": ["r²SCAN DFPT Γ-point phonons, permittivity and Born charges with their ground state (40 atoms, 20 k-points, further k-points of its own for the field's response): 2.5 min on 16 vCPUs (Intel Xeon).", "r²SCAN single point with band energies, 2 runs (40 atoms, 20 k-points, bands at 105 k-points): 19 to 59 s each on 16 vCPUs.", "Together these used 61 vCPU-minutes."]}}